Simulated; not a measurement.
{"material": "amorphous SiO₂/largely crystalline HfO₂ with an oxide layer of 75% Ti and 25% Sn", "family": "dipole layers between amorphous silica and largely crystalline hafnia", "design": {"dopant": "Sn", "codopant": "Ti", "share": 75}, "added_cations_1e14_per_cm2": {"Sn": 1.81, "Ti": 5.44}, "method": "Learned potentials made this structure. NEP89 quenched the two films, and PET-MAD relaxed them, and then, with every mass set to 25 u, melted the middle of the stack at 5000 K, held it at 3200 K for 4.5 ps, cooled it to 1400 K in 9 ps and then to 100 K, and relaxed it. r²SCAN at 500 eV (PAW, Γ point, dipole correction) then relaxed it for up to 12 steps, towards 0.12 eV/Å. Atoms tagged 0 stayed where the potentials put them, and those tagged 2 moved as one body. The undoped stacks' and crystalline oxides' values were calculated beforehand in the DFT code, with the same PAW files. A threshold shift is the vacuum step of a blank, which is the same stack with a layer of HfO₂, less this stack's.", "check_against_measurements": "This method missed its check: for six elements, differences between mean shifts were 0.32 V off, where 0.25 was allowed and predicting no change gives 0.44. That supports a large change's direction, and not its size. The other quantities are unchecked. No measured shift was compared for Sn. Measured with Ti alone, in other stacks: about +0.25 V for 1 nm of its oxide (Maeng et al., Applied Physics Letters 96, 082905, 2010).", "limits": "There is no silicon channel, gate metal or fixed charge, and the layer was put at the interface by hand. The potentials have no explicit long-range electrostatics. PET-MAD's energies favour large dipoles more than r²SCAN's do, so it probably exaggerates differences between layers. The slab's free faces can set its gap. The melt's height is fixed by an assumed volume for each oxide, which the added thickness mostly repeats.", "note": "This is one small glass. Its step scatters from glass to glass by 0.6 to 1.2 V, depending on the layer, so only the mean of many is a prediction. A state's shares are as the DFT code divides it among the atoms, and another division would give other shares.", "zero_of_the_shifts": "The blank only adds HfO₂ to HfO₂, which should shift nothing, yet its vacuum step lies 0.26 ± 0.05 V from that of the stack with no layer, for an unknown cause. So the zero of these shifts is unsure by about that much, and those from the blank were mostly more negative than the measured ones. This layer's mean shift is negative from the blank and positive from the stack with no layer, so the calculation doesn't show which way it moves a threshold.", "threshold_shift_of_all_cells_V": {"mean": -0.15, "standard_error": 0.065, "cells": 123, "mean_from_the_stack_with_no_layer": 0.126}, "r2SCAN": {"vacuum_step_hafnia_less_silica_eV": -1.119, "slab_gap_eV": 2.994, "highest_filled_state_shares": {"O": 0.95, "Si": 0.0, "Hf": 0.05, "Ti": 0.0, "Sn": 0.0}, "lowest_empty_state_shares": {"O": 0.23, "Si": 0.01, "Hf": 0.03, "Ti": 0.72, "Sn": 0.02}, "threshold_shift_V": -0.11, "largest_force_left_eV_per_angstrom": 0.083, "dopants": {"Sn": {"effective_coordination_number": 5.74, "oxygen_bond_angstrom": 2.057, "share_of_its_oxygens_on_Si": 0.2, "share_of_its_oxygens_on_Hf": 0.7}, "Ti": {"effective_coordination_number": 3.87, "oxygen_bond_angstrom": 1.839, "share_of_its_oxygens_on_Si": 0.41, "share_of_its_oxygens_on_Hf": 0.45}}, "Si_O_Si_bridges": 40, "oxygens_on_one_Si": 16, "O_O_bonds": 0}, "structure_from_the_learned_potentials": {"cell_angstrom": [10.5, 10.5, 29.0], "elements": "O Si O O Si Si O O O O O Si O Si O Si O O Si O O O O Si Si O Si O Si O Si O O O Si Si O O Si O O O Si O Si O Si Si Si O O O Si Si O O O Si O O O O O O O Si O O O O O O O O O Hf Hf O O O O O O O O Hf O O O O O O O Hf O O O O O O Hf Hf O O O O Hf O Hf Hf O O O Hf Hf O O O O Hf O O O Hf O Hf O O O Hf Hf Hf O Hf O Hf O Hf Hf Hf Hf O O Hf O O O Ti O Ti Sn Sn O O O Ti O O O Ti O O O O O Ti Ti O", "tags": "100000110010011000101101101111001010101110010001001100001110001000001010212211122222122112221212211112211111122111121221112122222222221111221111111111111111111111111111", "positions_angstrom": [[8.354, 9.466, 9.551], [5.124, 1.172, 6.146], [5.323, 3.706, 8.484], [8.865, 1.651, 5.849], [7.66, 2.62, 6.368], [10.136, 1.412, 6.819], [4.632, 1.273, 15.776], [3.965, 0.404, 10.299], [8.237, 4.099, 6.115], [4.528, 6.225, 8.49], [3.033, 5.012, 16.945], [8.641, 9.618, 7.976], [7.549, 8.554, 5.124], [8.73, 3.902, 18.415], [8.174, 5.003, 14.392], [0.167, 6.698, 8.51], [8.772, 8.165, 7.274], [3.753, 8.69, 8.951], [2.912, 10.034, 9.372], [9.89, 0.076, 7.697], [8.066, 7.695, 11.444], [7.527, 10.473, 19.165], [0.75, 8.021, 7.714], [7.49, 8.229, 15.32], [1.212, 9.501, 11.884], [2.434, 0.303, 8.009], [7.26, 8.644, 10.434], [7.486, 9.702, 14.593], [1.813, 3.902, 10.544], [3.172, 4.271, 9.75], [5.025, 7.752, 8.534], [9.002, 6.321, 5.305], [6.249, 1.704, 10.203], [10.246, 2.674, 7.847], [10.011, 1.172, 13.339], [6.013, 2.256, 8.681], [9.152, 2.156, 10.188], [3.163, 4.462, 7.086], [10.453, 2.799, 9.484], [9.869, 5.905, 12.235], [6.265, 9.703, 11.134], [3.552, 1.296, 5.766], [1.809, 5.321, 6.784], [10.375, 3.411, 18.177], [9.44, 5.14, 6.334], [1.423, 5.681, 8.337], [2.34, 0.419, 6.4], [9.649, 7.275, 11.453], [8.935, 7.883, 5.665], [7.305, 10.165, 7.251], [1.63, 9.722, 10.308], [10.293, 2.751, 13.162], [4.047, 4.688, 8.478], [1.264, 8.144, 6.164], [5.156, 1.198, 7.784], [0.493, 4.634, 6.064], [6.282, 7.752, 9.528], [5.35, 0.523, 11.082], [0.263, 4.318, 10.056], [9.471, 5.82, 7.811], [0.996, 1.225, 5.994], [10.416, 8.448, 5.261], [10.448, 8.515, 12.072], [2.024, 6.709, 5.918], [6.22, 2.295, 5.656], [6.49, 9.203, 6.203], [7.465, 2.416, 7.972], [5.609, 8.139, 7.058], [10.205, 7.148, 9.944], [2.268, 9.375, 5.877], [1.43, 2.317, 10.097], [5.518, 10.246, 5.468], [4.406, 4.986, 23.826], [2.252, 1.867, 16.624], [6.89, 10.235, 22.058], [8.365, 3.236, 23.445], [9.732, 6.67, 19.716], [5.578, 8.577, 20.238], [8.375, 8.128, 19.356], [1.641, 3.232, 22.059], [4.408, 8.484, 23.823], [6.888, 3.237, 22.063], [9.613, 3.244, 21.858], [4.409, 1.485, 23.823], [3.444, 6.601, 14.319], [5.776, 4.986, 22.353], [4.366, 10.238, 21.866], [8.336, 4.494, 16.963], [0.075, 6.217, 17.747], [1.641, 6.732, 22.062], [1.966, 1.48, 23.873], [9.66, 1.488, 23.811], [9.938, 0.221, 17.723], [0.527, 4.983, 22.344], [7.295, 1.092, 16.497], [7.22, 8.487, 23.874], [1.965, 4.98, 23.875], [0.292, 1.11, 20.105], [9.771, 0.743, 14.908], [5.188, 1.506, 20.12], [3.32, 10.431, 16.569], [0.53, 8.482, 22.342], [4.362, 6.738, 21.867], [5.525, 4.963, 20.249], [8.547, 5.122, 19.45], [7.898, 2.627, 18.886], [6.006, 0.65, 14.407], [8.901, 7.488, 15.128], [4.53, 6.537, 16.162], [0.531, 1.482, 22.342], [7.221, 1.485, 23.873], [0.699, 0.373, 12.588], [5.008, 2.916, 17.942], [9.488, 10.044, 19.744], [4.248, 3.458, 19.776], [1.966, 8.484, 23.873], [3.15, 3.582, 14.365], [6.89, 6.735, 22.063], [1.643, 10.233, 22.056], [3.777, 3.215, 16.193], [3.101, 8.228, 19.721], [0.645, 5.271, 20.206], [9.659, 4.988, 23.819], [1.016, 1.623, 18.291], [9.661, 8.484, 23.814], [8.366, 6.734, 23.446], [4.361, 3.241, 21.868], [9.613, 6.737, 21.857], [7.219, 4.985, 23.876], [3.111, 3.232, 23.452], [8.367, 10.234, 23.443], [5.778, 1.485, 22.351], [9.616, 10.236, 21.857], [3.113, 10.232, 23.449], [0.221, 8.523, 20.194], [4.432, 6.736, 19.795], [2.519, 0.138, 18.494], [1.497, 4.824, 18.467], [3.113, 6.732, 23.452], [5.779, 8.486, 22.351], [3.914, 9.966, 19.817], [0.191, 4.961, 14.745], [5.138, 4.751, 12.841], [9.461, 5.78, 15.979], [4.69, 9.619, 14.213], [5.114, 10.142, 18.068], [3.153, 5.274, 19.538], [3.195, 8.648, 14.282], [8.535, 0.928, 12.614], [7.88, 2.178, 11.48], [6.663, 8.699, 18.52], [6.401, 1.467, 18.364], [7.924, 3.732, 12.202], [2.13, 9.868, 15.111], [2.12, 4.505, 12.003], [6.447, 4.291, 14.118], [7.754, 8.888, 16.841], [2.487, 8.814, 12.591], [6.601, 2.583, 14.344], [9.628, 4.473, 13.311], [5.483, 1.188, 12.512], [6.207, 7.29, 15.283], [5.474, 7.054, 18.033], [3.665, 8.338, 16.337], [5.334, 4.657, 15.59], [8.734, 0.083, 16.238], [3.401, 4.944, 13.293], [2.339, 2.977, 19.093]]}, "structure_after_r2SCAN": {"cell_angstrom": [10.5, 10.5, 29.0], "elements": "O Si O O Si Si O O O O O Si O Si O Si O O Si O O O O Si Si O Si O Si O Si O O O Si Si O O Si O O O Si O Si O Si Si Si O O O Si Si O O O Si O O O O O O O Si O O O O O O O O O Hf Hf O O O O O O O O Hf O O O O O O O Hf O O O O O O Hf Hf O O O O Hf O Hf Hf O O O Hf Hf O O O O Hf O O O Hf O Hf O O O Hf Hf Hf O Hf O Hf O Hf Hf Hf Hf O O Hf O O O Ti O Ti Sn Sn O O O Ti O O O Ti O O O O O Ti Ti O", "tags": "100000110010011000101101101111001010101110010001001100001110001000001010212211122222122112221212211112211111122111121221112122222222221111221111111111111111111111111111", "positions_angstrom": [[8.358, 9.476, 9.552], [5.124, 1.172, 6.146], [5.323, 3.706, 8.484], [8.865, 1.651, 5.849], [7.66, 2.62, 6.368], [10.136, 1.412, 6.819], [4.634, 1.275, 15.797], [3.975, 0.414, 10.298], [8.237, 4.099, 6.115], [4.528, 6.225, 8.49], [3.032, 4.985, 16.999], [8.641, 9.618, 7.976], [7.549, 8.554, 5.124], [8.725, 3.846, 18.444], [8.163, 5.017, 14.417], [0.167, 6.698, 8.51], [8.772, 8.165, 7.274], [3.753, 8.69, 8.951], [2.919, 10.038, 9.375], [9.89, 0.076, 7.697], [8.073, 7.71, 11.446], [7.504, 10.418, 19.231], [0.75, 8.021, 7.714], [7.473, 8.216, 15.364], [1.22, 9.522, 11.904], [2.434, 0.303, 8.009], [7.263, 8.659, 10.438], [7.472, 9.68, 14.624], [1.82, 3.889, 10.558], [3.169, 4.272, 9.75], [5.025, 7.752, 8.534], [9.002, 6.321, 5.305], [6.24, 1.723, 10.213], [10.246, 2.674, 7.847], [9.988, 1.171, 13.376], [6.013, 2.256, 8.681], [9.164, 2.168, 10.207], [3.163, 4.462, 7.086], [10.462, 2.8, 9.489], [9.855, 5.912, 12.24], [6.29, 9.738, 11.139], [3.552, 1.296, 5.766], [1.809, 5.321, 6.784], [10.364, 3.349, 18.224], [9.44, 5.14, 6.334], [1.423, 5.681, 8.337], [2.34, 0.419, 6.4], [9.654, 7.284, 11.454], [8.935, 7.883, 5.665], [7.305, 10.165, 7.251], [1.646, 9.741, 10.331], [10.266, 2.753, 13.213], [4.047, 4.688, 8.478], [1.264, 8.144, 6.164], [5.156, 1.198, 7.784], [0.493, 4.634, 6.064], [6.276, 7.775, 9.537], [5.351, 0.54, 11.098], [0.276, 4.319, 10.057], [9.471, 5.82, 7.811], [0.996, 1.225, 5.994], [10.416, 8.448, 5.261], [10.479, 8.504, 12.079], [2.024, 6.709, 5.918], [6.22, 2.295, 5.656], [6.49, 9.203, 6.203], [7.465, 2.416, 7.972], [5.609, 8.139, 7.058], [10.2, 7.151, 9.942], [2.268, 9.375, 5.877], [1.434, 2.309, 10.106], [5.518, 10.246, 5.468], [4.362, 4.913, 23.878], [2.26, 1.841, 16.69], [6.847, 10.162, 22.11], [8.322, 3.162, 23.497], [9.703, 6.606, 19.757], [5.56, 8.514, 20.286], [8.351, 8.067, 19.391], [1.597, 3.159, 22.111], [4.365, 8.411, 23.874], [6.844, 3.163, 22.115], [9.569, 3.171, 21.91], [4.365, 1.412, 23.875], [3.442, 6.585, 14.36], [5.732, 4.913, 22.405], [4.322, 10.164, 21.918], [8.348, 4.442, 16.987], [0.058, 6.156, 17.797], [1.597, 6.659, 22.114], [1.922, 1.407, 23.925], [9.617, 1.414, 23.863], [9.921, 0.169, 17.772], [0.484, 4.91, 22.396], [7.282, 1.067, 16.55], [7.176, 8.414, 23.926], [1.922, 4.907, 23.926], [0.294, 1.037, 20.157], [9.749, 0.73, 14.942], [5.178, 1.444, 20.178], [3.338, 10.411, 16.603], [0.487, 8.408, 22.394], [4.318, 6.664, 21.919], [5.498, 4.892, 20.3], [8.522, 5.058, 19.489], [7.912, 2.556, 18.911], [6.008, 0.649, 14.431], [8.898, 7.491, 15.202], [4.514, 6.51, 16.209], [0.487, 1.408, 22.394], [7.178, 1.411, 23.925], [0.68, 0.38, 12.617], [4.988, 2.863, 18.005], [9.469, 9.988, 19.802], [4.217, 3.397, 19.838], [1.922, 8.41, 23.925], [3.119, 3.557, 14.408], [6.846, 6.662, 22.115], [1.6, 10.16, 22.108], [3.761, 3.188, 16.237], [3.096, 8.16, 19.752], [0.623, 5.212, 20.253], [9.615, 4.915, 23.871], [1.008, 1.563, 18.35], [9.617, 8.411, 23.866], [8.323, 6.66, 23.498], [4.317, 3.168, 21.92], [9.57, 6.663, 21.909], [7.175, 4.912, 23.928], [3.068, 3.158, 23.504], [8.323, 10.161, 23.495], [5.734, 1.412, 22.403], [9.573, 10.163, 21.909], [3.069, 10.158, 23.501], [0.186, 8.458, 20.245], [4.425, 6.665, 19.849], [2.512, 0.079, 18.523], [1.478, 4.771, 18.526], [3.069, 6.658, 23.504], [5.735, 8.413, 22.403], [3.887, 9.9, 19.86], [0.175, 4.973, 14.772], [5.122, 4.729, 12.876], [9.448, 5.765, 16.027], [4.683, 9.621, 14.284], [5.102, 10.104, 18.108], [3.138, 5.218, 19.584], [3.184, 8.637, 14.32], [8.52, 0.936, 12.642], [7.886, 2.193, 11.491], [6.641, 8.653, 18.567], [6.391, 1.422, 18.432], [7.903, 3.74, 12.22], [2.114, 9.832, 15.17], [2.135, 4.471, 12.023], [6.433, 4.291, 14.156], [7.704, 8.884, 16.884], [2.502, 8.86, 12.621], [6.613, 2.582, 14.373], [9.611, 4.488, 13.341], [5.453, 1.183, 12.539], [6.202, 7.259, 15.324], [5.462, 7.003, 18.078], [3.669, 8.31, 16.371], [5.319, 4.625, 15.626], [8.728, 0.074, 16.292], [3.395, 4.923, 13.344], [2.316, 2.922, 19.151]]}, "run_times": ["melt and quench of 2 cells with the learned potential PET-MAD, 64 runs (168 atoms): 2,200 to 5,316 s each on 4 vCPUs (AMD EPYC, Intel Xeon).", "r²SCAN relaxation, 128 runs (168 atoms): 105 to 1,274 s each on 16 vCPUs (AMD EPYC, Intel Xeon).", "HSE06 single point, 4 runs (168 atoms): 670 to 1,073 s each on 16 vCPUs (AMD EPYC, Intel Xeon)."]}